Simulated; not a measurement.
{"formula": "Fe4Au", "space_group": "I4/m", "property": "Bader charges", "method": {"name": "r²SCAN, with Bader's analysis of the density", "program": "our DFT code", "known_error": "In our tests on over 100 crystals, our DFT code's and VASP's mean charges of an element differed by 0.01 e in the median, and by about 0.3 e at most, in perchlorates, where our DFT code's match a calculation with all the electrons."}, "notes": ["A Bader charge is not an oxidation state: in a salt it's usually smaller, and in an alloy it also counts how the atoms share the space.", "Our own script averages the atoms' charges, and gives any maximum of the density on a bond between two like atoms of a non-metal or metalloid to those atoms.", "Electrons between the atoms, as in an electride, count as an atom's unless the density has a maximum there.", "The values leave out spin–orbit coupling.", "The remaining notes are on the crystal's structure and ground state.", "r²SCAN puts the magnetic metals Cr, Fe and Co too low in energy beside many of their compounds, so one that has been made can seem unstable, most of all where that element is among its competing phases.", "r²SCAN can give a metal moments that are too large, or that the real one lacks, and can choose the wrong order."], "structure": {"cell": {"a": 6.496, "c": 3.105}, "sites": [["Fe", "8h", 0.1849, 0.3935, 0], ["Au", "2a", 0, 0, 0]], "relaxed_in": "r²SCAN", "starting_structure": "a calculated one from the Alexandria database"}, "values": {"mean_charges_e": {"Fe": 0.24, "Au": -0.97}, "mean_basin_volumes_Å3": {"Fe": 11.6, "Au": 19.0}}, "ground_state": {"method": "r²SCAN", "program": "our DFT code", "energy_above_hull_meV_per_atom": 40, "magnetic_order": "ferromagnetic"}, "run_times": {"this_property": ["Our DFT code, r²SCAN single point with Bader charges (5 atoms, 1,280 k-points, spin-polarised): 79 s on 4 vCPUs (Intel Xeon)."]}}